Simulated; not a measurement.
{"formula": "Y2ScInS6", "space_group": "R3", "property": "spin–orbit splittings at the band edges", "method": {"name": "r²SCAN with spin–orbit coupling", "program": "dft", "known_error": "In our tests on 11 semiconductors with no atom heavier than tellurium, r²SCAN's split-off energies were typically 5% under the measured ones (in Carrier and Wei, arXiv:cond-mat/0403409), while its gaps are usually too narrow, and its spin splittings have had only one test against measurement (Sakano et al., arXiv:1205.3005)."}, "notes": ["The bands, and so the gap, were made self-consistent with spin–orbit coupling, with no atom moved.", "Coordinates of k are in the reciprocal axes of the conventional cell.", "The remaining notes are on the crystal's structure and ground state.", "The gap in r²SCAN is typically 20 to 30% too narrow, by our tests."], "structure": {"cell": {"a": 6.731, "c": 17.961}, "sites": [["Y", "3a", 0, 0, 0], ["Y", "3a", 0, 0, 0.4954], ["Sc", "3a", 0, 0, 0.6978], ["In", "3a", 0, 0, 0.2024], ["S", "9b", 0.0415, 0.348, 0.7683], ["S", "9b", 0.0427, 0.684, 0.2684]], "relaxed_in": "r²SCAN", "starting_structure": "a calculated one from the Alexandria database"}, "values": {"r²SCAN_gap_without_the_coupling_eV": 2.06, "r²SCAN_gap_with_the_coupling_eV": 2.04, "valence_top_at": "Γ", "conduction_bottom_at": "zone-boundary point k = (0, 0.5, 1)", "valence_split_off_energy_eV": 0.1, "valence_spin_splitting_meV": 0, "valence_spin_splitting_coefficient_α_eV_Å": 0.06, "conduction_spin_splitting_meV": 0, "conduction_spin_splitting_coefficient_α_eV_Å": "under 0.05"}, "ground_state": {"method": "r²SCAN", "program": "dft", "energy_above_hull_meV_per_atom": 52, "magnetic_order": "none"}, "notes_on_the_results": {"notes": ["Without the coupling, the valence edge at Γ has three levels within 77 meV. With it, the second pair of levels there lies 61 meV lower than the first, and the third 147 meV lower. That fits one threefold level which the crystal field has split, with a split-off energy of 102 meV, though the levels' orbitals weren't examined.", "Without the coupling, the conduction edge isn't a threefold level that lies clear of the other bands, so it gets no split-off energy.", "Spins at the valence edge: the band's two branches lie within 1 meV of each other. Near Γ they part by 2αk, with a linear coefficient α of 0.06 eV Å across [0 0 1] and next to nothing along it. The spins mix Rashba's pattern with a radial one. Their component along any one axis makes up at most 50% of their squared length, with each direction of k weighted by its splitting squared. Rashba's pattern makes up 39% of the spins' squared length, with the same weights.", "Spins at the conduction edge: the band's two branches lie within 1 meV of each other. Near the zone-boundary point k = (0, 0.5, 1) they have no splitting that is linear in k, or one with a coefficient under 0.05 eV Å. The fit gives about 0.017, which is too small to be resolved here."]}, "run_times": {"this_property": ["r²SCAN+SOC single point with band energies (10 atoms, 50 k-points, with a search for the band edges over many further k-points): 24 s on 16 vCPUs (AMD EPYC)."]}}